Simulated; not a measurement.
{"formula": "TlIrOCl4", "space_group": "C2/m", "property": "one free layer's structure and bands, and the energy to peel it off the crystal", "method": {"name": "r²SCAN+rVV10", "program": "dft", "known_error": "In our tests its exfoliation energies lay within the wide scatter of measurements for three crystals and 35% under the one measurement for a fourth, and of gapless layers only graphene has been compared, whose work function it put 0.3 eV too low."}, "notes": ["The layer's values leave out spin–orbit coupling.", "The shortest contact between the crystal's layers is Cl–Cl.", "The layer was relaxed with about 14 Å of vacuum between its images, keeping its symmetry, and wasn't tested for distortions or unstable vibrations. Its cell is converged to about 0.3% by its stress, with any steps made between relaxations in fixed cells.", "The space group and the ground state are the bulk crystal's, as are the sizes of the errors in the later notes, though their warnings about the method hold for the layer too."], "structure": {"free_layer": {"layer_group_in_its_standard_setting": "pmmm", "cell": {"a": 3.693, "b": 7.211, "gamma": 90.0}, "columns": ["element", "x", "y", "height_Å"], "atoms": [["Tl", 0.0, 0.0, 0.0], ["Ir", 0.5, 0.5, 0.0], ["O", 0.0, 0.5, 0.0], ["Cl", 0.5, 0.2697, -1.655], ["Cl", 0.5, 0.7303, -1.655], ["Cl", 0.5, 0.2697, 1.655], ["Cl", 0.5, 0.7303, 1.655]], "relaxed_in": "r²SCAN+rVV10"}, "bulk_crystal": {"cell": {"a": 11.865, "b": 3.696, "c": 7.319, "beta": 109.39}, "sites": [["Tl", "2a", 0, 0, 0], ["Ir", "2d", 0, 0.5, 0.5], ["O", "2c", 0, 0, 0.5], ["Cl", "4i", 0.349, 0, 0.1949], ["Cl", "4i", 0.3591, 0, 0.6594]], "relaxed_in": "r²SCAN+rVV10", "starting_structure": "a calculated one, made by putting other elements into a structure from the Materials Project or the Crystallography Open Database and relaxing it with the learned potential PET-OMat"}}, "values": {"exfoliation_energy_meV_per_Å2": 18.4, "exfoliation_energy_meV_per_atom": 71, "layer_band_gap_eV": 0.0, "layer_states_at_fermi_level_per_eV_per_atom": 0.73, "layer_work_function_eV": 6.88, "layer_magnetic_order": "none", "layer_thickness_between_outermost_nuclei_Å": 3.31, "layer_strain_when_freed_percent": {"least": -1.5, "greatest": -0.1}, "layer_spacing_in_the_crystal_Å": 5.6, "shortest_contact_between_layers_Å": 3.4}, "ground_state": {"method": "r²SCAN+rVV10", "program": "dft", "energy_above_hull_meV_per_atom": 82, "magnetic_order": "none"}, "run_times": {"this_property": ["r²SCAN+rVV10 single point, 9 runs (7 atoms): from 15 s (120 k-points, cell with vacuum) to 64 s (1,440 k-points) on 16 vCPUs (Intel Xeon), summing to 4.4 min.", "r²SCAN+rVV10 single point (7 atoms, 120 k-points, cell with vacuum): 32 s on 4 vCPUs (Intel Xeon).", "r²SCAN+rVV10 relaxation in a fixed cell, 4 runs (7 atoms, 120 k-points, cell with vacuum): from 11 s (4 steps) to 26 s (5 steps) on 16 vCPUs (Intel Xeon), summing to 66 s.", "r²SCAN+rVV10 single point with band energies (7 atoms, 120 k-points, bands at 126 k-points, cell with vacuum): 17 s on 16 vCPUs (Intel Xeon).", "Together these used 95 vCPU-minutes."]}}